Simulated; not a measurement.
{"formula": "Rb4RhTeCl12", "space_group": "P4/mmm", "property": "band gap", "method": {"name": "HSE06, without phonons or spin–orbit coupling", "program": "dft", "known_error": "In our tests HSE06 left no gap in two magnets that are measured to have one of about 1 eV or more."}, "notes": ["The calculation keeps the crystal's symmetry, so it could miss a gap that needs orbitals or charges to order, or atoms to pair.", "Spin–orbit coupling, which is left out, can open a gap in a partly filled 4d or 5d shell.", "An atomic sphere holds only a third to three quarters of a 4d or 5d ion's spin.", "The remaining notes are on the crystal's structure and ground state.", "Without a U, r²SCAN+rVV10 can turn an insulating oxide or halide with moments into a metal.", "The magnetic orders were compared without spin–orbit coupling, which is strong on Rh, and can change which is lowest.", "r²SCAN+rVV10 can give a metal moments that are too large, or that the real one lacks, and can choose the wrong order."], "caution": "The crystal's structure or ground state is in some doubt; see the notes after the results.", "structure": {"cell": {"a": 6.955, "c": 10.147}, "sites": [["Rb", "4i", 0, 0.5, 0.239], ["Rh", "1a", 0, 0, 0], ["Te", "1d", 0.5, 0.5, 0.5], ["Cl", "2g", 0, 0, 0.2316], ["Cl", "2h", 0.5, 0.5, 0.2508], ["Cl", "4j", 0.2366, 0.2366, 0], ["Cl", "4k", 0.2452, 0.2452, 0.5]], "relaxed_in": "r²SCAN+rVV10", "starting_structure": "a guess, made by putting other elements into another crystal's structure, and relaxing or resizing it with learned potentials"}, "values": {"band_gap_eV": 0.0, "sizes_of_the_largest_moments_within_atomic_spheres_μB": {"Rh": 0.58}}, "ground_state": {"method": "r²SCAN+rVV10", "program": "dft", "energy_above_hull_meV_per_atom": 0, "band_gap_eV": 0.0, "band_gap_with_spin_orbit_eV": 0.0, "magnetic_order": "ferromagnetic", "kind_of_order_is_decided_in_this_method": false}, "notes_on_the_results": {"notes": ["It isn't counted as a half-metal in HSE06: the majority spin has a gap of 1.76 eV, but the Fermi level lies at or beyond its lower edge.", "The remaining notes are on the crystal's structure and ground state.", "The magnetic order is undecided, since the lowest states are too close to rank with confidence.", "The ground state's Fermi level lies about 0.3 eV below a gap of about 1.5 eV, with 1 hole between them for every 18 atoms."]}, "run_times": {"this_property": ["HSE06 single point with band energies (18 atoms, 32 k-points, bands at 2 k-points, spin-polarised): 50 s on 16 vCPUs (AMD EPYC).", "HSE06 single point with band energies (18 atoms, 32 k-points, bands at 2 k-points, spin-polarised): 62 s on 32 vCPUs (Intel Xeon).", "PBEsol+U single point, 6 runs (18 atoms, 8 k-points, spin-polarised): 16 to 29 s each on 4 vCPUs (Intel Xeon), summing to 2.0 min.", "PBEsol+U search for the lowest filling of the orbitals (18 atoms, 8 k-points, spin-polarised, light settings): 2.6 min on 4 vCPUs (Intel Xeon).", "Together these used 65 vCPU-minutes."]}}